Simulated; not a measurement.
{"formula": "Rb2GaSb2", "space_group": "Pnma", "property": "Bader charges", "method": {"name": "r²SCAN+rVV10, with Bader's analysis of the density", "program": "our DFT code", "known_error": "In our tests on over 100 crystals, our DFT code's and VASP's mean charges of an element differed by 0.01 e in the median, and by about 0.3 e at most, in perchlorates, where our DFT code's match a calculation with all the electrons."}, "notes": ["Sites are numbered by element in the order of the structure's list, and are given only where an element's atoms differ by 0.05 e or more.", "A Bader charge is not an oxidation state: in a salt it's usually smaller, and in an alloy it also counts how the atoms share the space.", "Our own script averages the atoms' charges, and gives any maximum of the density on a bond between two like atoms of a non-metal or metalloid to those atoms.", "The values leave out spin–orbit coupling.", "The remaining notes are on the crystal's structure and ground state.", "Without spin–orbit coupling, a narrow gap in r²SCAN+rVV10 of a compound of Sb, Te, Hg or Tl can be too wide as well as too narrow."], "values": {"mean_charges_e": {"Rb": 0.76, "Ga": 0.09, "Sb": -0.8}, "charges_of_unlike_sites_e": {"Sb1": -0.82, "Sb2": -0.77, "Sb3": -0.71, "Sb4": -0.89}, "mean_basin_volumes_Å3": {"Rb": 31.1, "Ga": 25.5, "Sb": 51.4}}, "structure": {"cell": {"a": 15.417, "b": 10.709, "c": 9.229}, "sites": [["Rb", "8d", 0.0192, 0.0337, 0.2205], ["Rb", "8d", 0.2278, 0.5345, 0.6102], ["Ga", "4c", 0.0921, 0.25, 0.6037], ["Ga", "4c", 0.3182, 0.25, 0.7797], ["Sb", "4c", 0.1537, 0.25, 0.8623], ["Sb", "4c", 0.1936, 0.25, 0.3833], ["Sb", "4c", 0.3619, 0.25, 0.5087], ["Sb", "4c", 0.434, 0.25, 0.986]], "relaxed_in": "r²SCAN+rVV10", "starting_structure": "a measured one from the Crystallography Open Database"}, "ground_state": {"method": "r²SCAN+rVV10", "program": "our DFT code", "energy_above_hull_meV_per_atom": 0, "magnetic_order": "none"}, "run_times": {"this_property": ["Our DFT code, r²SCAN+rVV10 single point with Bader charges (40 atoms, 36 k-points): 84 s on 16 vCPUs (AMD EPYC)."]}}